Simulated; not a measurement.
{"formula": "CaZn2", "space_group": "Imma", "property": "relaxed structure and ground state", "method": {"name": "BEEF-vdW", "program": "VASP 6.6.1", "in_general": "The crystal is relaxed with density functional theory in VASP, a plane-wave PAW code, using BEEF-vdW, a nonlocal van der Waals functional that was trained on molecules, solids and surfaces, with spin. DFT starts from a learned potential's guess (PET-MAD or PET-OMat) where that lies near the starting structure, and from the starting structure too where the guess goes far. A few collinear magnetic orders are tried wherever a moment survives, and the relaxation keeps the starting symmetry unless such an order lowers it. All this is at 0 K, for perfectly ordered crystals, without zero-point energy, spin–orbit coupling or a Hubbard U. VASP gives the energies, forces and stresses, and our own optimiser moves the atoms and the cell, with the stress corrected for the finite cutoff."}, "structure": {"cell": {"a": 4.617, "b": 7.429, "c": 7.687}, "sites": [["Ca", "4e", 0, 0.25, 0.0474], ["Zn", "8h", 0, 0.0579, 0.6643]], "relaxed_in": "BEEF-vdW", "starting_structure": "a calculated one from the Materials Project", "before_relaxation": {"space_group": "Imma", "cell": {"a": 4.549, "b": 7.343, "c": 7.431}, "sites": [["Ca", "4e", 0, 0.25, 0.0527], ["Zn", "8h", 0, 0.0642, 0.6635]]}}, "values": {"volume_Å3_per_atom": 21.97, "density_g_per_cm3": 4.3, "formation_energy_eV_per_atom": -0.318, "band_gap_eV": 0.0, "magnetic_order": "none"}, "notes_on_the_results": {"notes": ["Relaxed CaZn₂: space group Imma, 6 atoms in the primitive cell, 21.97 Å³ per atom, 4.30 g/cm³", "Neighbours: Ca has 12 Zn at 3.16 to 3.37 Å and 4 Ca (2 at 3.79 and 2 at 3.88 Å). Zn has 4 Zn (2 at 2.66, 1 at 2.67 and 1 at 2.85 Å) and 6 Ca at 3.16 to 3.37 Å.", "Formation energy: −0.318 eV per atom, from fcc Ca (space group Fm-3m) and hcp Zn (space group P6_3/mmc).", "Magnetism: no moments. No lower state came from starting with parallel spins.", "Band gap (BEEF-vdW): none, so it is a metal. The density of states at the Fermi level, averaged over about 0.1 eV, is 0.56 per eV per atom."]}, "run_times": {"this_calculation": ["VASP, BEEF-vdW single point, 4 runs (6 atoms): from 48 s (180 k-points, light settings) to 2.0 min (180 k-points, spin-polarised, light settings) on 16 vCPUs, summing to 5.4 min.", "The learned potential PET-OMat, finite-difference Hessian to precondition DFT's relaxation, 2 runs (6 atoms): 8 s each on 4 vCPUs (Intel Xeon).", "VASP, BEEF-vdW relaxation, 2 runs (6 atoms): 2.0 min (160 k-points, 4 steps) and 3.2 min (360 k-points, 3 steps) on 16 vCPUs (AMD EPYC).", "VASP, BEEF-vdW single point with band energies (6 atoms, 360 k-points, bands at 145 k-points): 2.0 min on 16 vCPUs (Intel Xeon).", "Together these used 3.4 vCPU-hours."]}}